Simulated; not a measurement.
{"material": "amorphous Hf₅₈La₃₀Si₁₂ oxynitride with 42% N", "family": "amorphous high-κ oxides", "design": {"base": "Hf", "second": "La", "second_percent": 30, "third": "Si", "third_percent": 12, "fourth": null, "fourth_percent": 0, "nitrogen": 42}, "nominal_atomic_percent": {"Hf": 22.93, "La": 11.86, "N": 25.39, "O": 35.07, "Si": 4.75}, "method": "One cell of this glass, which learned potentials quenched from the melt and DFT then relaxed. One cell's values scatter about the glass's. Springs kept the hot anions from pairing. So fast a quench leaves more disorder than a real glass has, and the composition may really crystallise or unmix. VASP then calculated the cells in r²SCAN+rVV10 at one k-point, without spin. A cell counts as relaxed if no force is over 0.15 eV/Å. A learned potential proposes how the ions follow a strain or a field, and directions in which it slides are pinned. That can leave one cell's modulus a fifth too high. The moduli are Voigt's averages, an upper bound. Neighbours are counted within 1.32 times the cation's usual distance to its three nearest anions, and their means are over the cations. The mean bond length averages each kind of bond's median. The formation energy is from the elements' crystals and molecules, whose runs had their own cutoff and k-meshes, with no correction. The electrons' responses are plain r²SCAN's. The spectrum is of independent electrons on a finer mesh, with the empty bands raised by HSE06's shift. Tauc's line is fitted where α is 30,000 to 200,000 per cm, and no gap is given where it ends well below the cells' lowest transitions. The index is at 633 nm, from ε∞ in a finite field, with that spectrum's dispersion.", "check_against_measurements": {"summary": "Against measurements on dense films and bulk glasses of oxides and oxynitrides, this method's mean error, and its root-mean-square error in a change, were: density 1% low and 5% (45 cases); Young's modulus 18% low and 21% (29 cases); index 1% high and 3% (34 cases); dielectric constant κ 3% low and 37% (76 cases); Tauc gap 13% low and 23% (31 cases, and 1 with no value). Over amorphous materials of all sorts, they were 1% high and 2% for 50 bond lengths, and 1% high and 13% for 53 coordination numbers. No formation energy or thermal conductivity was compared.", "properties": {"density": {"bar": "met", "least_change_taken_as_resolved": "12%"}, "Young's modulus": {"bar": "missed, with an error in a change of 21% (23% among films), against a bar of 11% and 64% for predicting no change", "least_change_taken_as_resolved": "26%"}, "refractive index": {"bar": "missed, with an error in a change of 4.1% among films, against a bar of 3.5% and 19% for predicting no change", "least_change_taken_as_resolved": "7%"}, "dielectric constant κ": {"bar": "missed, with an error in a change of 37% (45% among films), against a bar of 15% and 90% for predicting no change", "least_change_taken_as_resolved": "57%"}, "Tauc gap": {"bar": "missed, with an error in a change of 23%, against a bar of 9% and 39% for predicting no change", "least_change_taken_as_resolved": "26%"}, "mean bond length": {"bar": "missed, with an error in a change of 2.7% among films, against a bar of 2% and 22% for predicting no change", "least_change_taken_as_resolved": "4%"}, "mean coordination number": {"bar": "missed, with an error in a change of 13% (15% among films), against a bar of 10% and 69% for predicting no change", "least_change_taken_as_resolved": "17%"}}}, "known_limit": "In the comparison with measurements, five of nine films with much La or Zr had a calculated κ of 1.6 to 1.8 times the measured one, though two of LaLuO₃ had a third too little. So a rise in κ that comes from adding either may not be real.", "atoms_in_the_cell": {"Hf": 23, "La": 12, "N": 26, "O": 35, "Si": 5}, "density_g_per_cm3": 8.171, "youngs_modulus_gpa": 128.48, "mean_coordination": 5.975, "mean_bond_length_angstrom": 2.238, "formation_energy_ev_per_atom": -2.797, "static_dielectric_constant": 24.332, "refractive_index": 2.332, "tauc_gap_ev": 3.48, "bulk_modulus_gpa": 103.928, "shear_modulus_gpa": 49.646, "electronic_dielectric_constant": 5.154, "hse06_gap_between_levels_at_gamma_ev": 3.36, "failures": [], "structure_from_the_learned_potential": {"cubic_cell_side_angstrom": 11.199, "positions_angstrom": {"Hf": [[10.974, 0.696, 3.659], [11.184, 6.58, 4.382], [7.912, 5.814, 2.922], [7.846, 2.341, 3.526], [5.423, 6.015, 10.86], [0.005, 7.861, 7.294], [9.21, 6.068, 10.644], [10.895, 8.36, 1.844], [9.004, 9.38, 4.0], [7.894, 3.303, 0.511], [5.534, 4.698, 5.034], [7.61, 8.42, 0.902], [1.924, 5.979, 10.396], [2.491, 5.677, 2.82], [11.016, 8.987, 10.048], [8.456, 5.837, 6.198], [6.192, 10.761, 3.84], [8.908, 0.099, 1.206], [8.288, 9.214, 6.96], [5.103, 3.278, 2.074], [10.749, 3.761, 5.273], [3.151, 9.08, 0.614], [5.749, 7.941, 5.71]], "La": [[0.615, 0.025, 7.013], [2.495, 5.245, 6.469], [2.835, 1.994, 4.593], [2.528, 9.373, 4.485], [0.06, 4.001, 1.6], [8.761, 0.339, 9.184], [10.861, 3.808, 8.618], [3.017, 2.308, 9.063], [3.084, 8.779, 8.513], [5.579, 0.235, 0.034], [5.231, 0.255, 6.936], [6.817, 3.421, 8.476]], "N": [[1.771, 1.46, 11.066], [1.064, 4.44, 3.948], [8.792, 5.098, 1.185], [9.69, 2.08, 4.713], [10.261, 10.383, 2.508], [0.913, 7.456, 9.075], [7.162, 9.435, 5.171], [7.164, 1.048, 5.016], [5.858, 5.46, 8.93], [9.58, 10.737, 5.583], [9.449, 5.286, 4.356], [1.464, 9.012, 6.667], [5.862, 3.937, 0.34], [2.174, 4.929, 0.977], [3.67, 7.093, 10.471], [6.273, 6.89, 1.866], [1.323, 0.248, 4.802], [7.049, 7.532, 7.299], [7.143, 7.196, 10.395], [9.649, 7.993, 0.169], [9.068, 2.07, 1.879], [9.961, 9.313, 8.276], [2.639, 10.63, 1.779], [6.739, 4.024, 3.301], [7.622, 10.144, 2.484], [10.426, 10.975, 10.934]], "O": [[2.059, 6.892, 4.509], [8.646, 1.654, 7.276], [0.262, 5.982, 6.388], [6.196, 1.498, 2.402], [11.131, 8.54, 3.93], [2.969, 0.856, 7.344], [3.94, 10.124, 10.257], [7.611, 10.152, 11.04], [1.186, 8.437, 0.483], [8.727, 3.761, 9.96], [5.237, 9.189, 1.233], [1.297, 10.417, 9.473], [8.658, 6.026, 8.539], [7.597, 1.448, 10.871], [9.54, 4.221, 6.848], [6.975, 4.39, 6.371], [0.078, 1.49, 9.026], [7.119, 10.455, 7.974], [4.09, 4.529, 3.384], [0.336, 6.492, 2.339], [11.043, 5.22, 10.584], [8.872, 7.721, 2.673], [2.139, 4.6, 8.906], [5.06, 8.729, 3.804], [1.057, 1.736, 2.448], [6.941, 6.406, 4.738], [0.989, 3.16, 6.605], [5.239, 1.669, 9.001], [4.198, 3.494, 5.984], [9.498, 7.714, 5.83], [4.374, 0.177, 4.628], [3.553, 1.992, 1.886], [4.446, 9.179, 6.603], [4.517, 6.277, 5.747], [3.499, 7.546, 2.19]], "Si": [[2.25, 1.041, 1.455], [5.091, 7.97, 2.351], [0.611, 0.524, 10.284], [7.068, 6.652, 8.752], [8.728, 1.015, 5.776]]}}, "structure_relaxed_by_dft": {"cubic_cell_side_angstrom": 11.159, "positions_angstrom": {"Hf": [[10.982, 0.84, 3.499], [11.097, 6.556, 4.329], [7.879, 5.818, 2.948], [7.876, 2.411, 3.56], [5.398, 6.021, 10.844], [0.01, 7.84, 7.201], [9.151, 6.012, 10.63], [10.957, 8.399, 1.821], [9.025, 9.352, 4.015], [7.86, 3.279, 0.602], [5.498, 4.664, 5.023], [7.636, 8.397, 0.896], [1.936, 6.062, 10.416], [2.502, 5.635, 2.867], [10.976, 8.895, 9.985], [8.399, 5.785, 6.214], [6.174, 10.641, 3.789], [8.855, 0.13, 1.207], [8.245, 9.147, 6.937], [5.057, 3.237, 2.01], [10.726, 3.751, 5.311], [3.122, 9.034, 0.594], [5.694, 7.897, 5.688]], "La": [[0.553, 0.083, 6.945], [2.488, 5.271, 6.558], [2.802, 2.057, 4.681], [2.474, 9.373, 4.438], [0.077, 4.004, 1.566], [8.712, 0.263, 9.136], [10.853, 3.823, 8.647], [3.032, 2.303, 9.0], [3.046, 8.889, 8.446], [5.563, 0.297, 11.157], [5.271, 0.3, 6.845], [6.855, 3.409, 8.485]], "N": [[1.705, 1.466, 10.975], [1.043, 4.385, 3.934], [8.771, 5.079, 1.225], [9.687, 2.029, 4.787], [10.217, 10.399, 2.543], [0.967, 7.416, 8.929], [7.109, 9.371, 5.127], [7.14, 1.024, 4.911], [5.829, 5.454, 8.922], [9.457, 10.639, 5.733], [9.382, 5.187, 4.353], [1.43, 9.057, 6.597], [5.857, 3.962, 0.333], [2.278, 4.912, 0.995], [3.689, 7.177, 10.419], [6.247, 6.922, 1.839], [1.263, 0.331, 4.755], [7.023, 7.439, 7.236], [7.155, 7.176, 10.367], [9.64, 7.954, 0.221], [9.182, 2.092, 1.949], [9.89, 9.18, 8.264], [2.304, 10.476, 1.776], [6.669, 4.035, 3.274], [7.628, 10.086, 2.458], [10.388, 10.836, 10.92]], "O": [[2.001, 6.858, 4.519], [8.39, 1.643, 7.263], [0.225, 5.92, 6.34], [6.384, 1.64, 2.19], [11.13, 8.539, 3.914], [2.979, 0.814, 7.31], [3.864, 10.187, 10.271], [7.573, 10.121, 10.994], [1.231, 8.173, 0.368], [8.725, 3.816, 10.018], [5.125, 9.29, 1.331], [1.249, 10.373, 9.399], [8.618, 5.973, 8.5], [7.695, 1.463, 10.831], [9.512, 4.173, 6.896], [6.958, 4.318, 6.335], [11.093, 1.456, 8.995], [7.042, 10.343, 7.959], [4.008, 4.344, 3.432], [0.37, 6.489, 2.326], [11.039, 5.282, 10.567], [8.911, 7.681, 2.728], [2.153, 4.623, 8.934], [4.993, 8.682, 3.819], [1.234, 1.838, 2.409], [6.883, 6.361, 4.737], [1.041, 3.126, 6.635], [5.257, 1.66, 8.974], [4.202, 3.482, 6.087], [9.452, 7.664, 5.751], [4.363, 0.235, 4.528], [3.757, 1.699, 1.565], [4.432, 9.175, 6.578], [4.447, 6.25, 5.68], [3.467, 7.503, 2.189]], "Si": [[2.254, 0.972, 1.365], [5.046, 7.973, 2.345], [0.554, 0.502, 10.233], [7.043, 6.633, 8.727], [8.651, 0.989, 5.778]]}}, "run_times": ["melt and quench on the learned potential PET-MAD-S 1.6 (with VASP's single points, to correct its pressure), 6 runs (96 to 104 atoms): 5,795 to 8,417 s each on 4 vCPUs (AMD EPYC, Intel Xeon).", "r²SCAN+rVV10 relaxation in VASP, 6 runs (96 to 104 atoms): 819 to 3,067 s each on 16 vCPUs (AMD EPYC, Intel Xeon).", "r²SCAN response to a field in VASP, 4 runs (96 to 104 atoms): 1,480 to 3,577 s each on 16 vCPUs (AMD EPYC, Intel Xeon).", "r²SCAN+rVV10 force constants in VASP, 4 runs (96 to 104 atoms): 920 to 1,111 s each on 16 vCPUs (AMD EPYC).", "r²SCAN+rVV10 elastic constants in VASP, 6 runs (96 to 104 atoms): 1,255 to 3,254 s each on 16 vCPUs (AMD EPYC, Intel Xeon).", "HSE06 levels in VASP, 4 runs (96 to 104 atoms): 334 to 510 s each on 16 vCPUs (AMD EPYC, Intel Xeon).", "r²SCAN optical spectrum in VASP, 4 runs (96 to 104 atoms): 819 to 1,227 s each on 16 vCPUs (AMD EPYC, Intel Xeon)."]}